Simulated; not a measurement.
{"formula": "Ba2CuNpS5", "space_group": "Cmc2_1", "property": "effective masses", "method": {"name": "r²SCAN+rVV10 without spin–orbit coupling or phonons, as the bare bands' conductivity masses, averaged over each edge's carriers at 300 K", "program": "The DFT code and BoltzTraP2 26.3.1"}, "notes": ["A carrier's mass is the harmonic mean over directions.", "The distance to the next band is the least at one k-point, among the states within 0.1 eV of the edge.", "The moments are held in their order, which a real crystal may have lost at 300 K. Another order, even of nearly the same energy, can halve or double a heavy mass.", "Values are capped at 50 mₑ. A heavier mass is only rough, and the interpolation's noise can make it far too light.", "In reality an actinide's 5f bands are much changed by spin–orbit coupling and by correlation, which are left out, so the figures for any edge that is made of them are only a rough guide.", "The remaining notes are on the crystal's structure and ground state.", "A partly filled 5f shell has several states in r²SCAN, and a calculation can end in one that is up to 0.1 eV per atom above the lowest, with another gap and another ranking of the magnetic orders.", "The ground state's moments on neptunium are the spins alone, without the orbital moments that spin–orbit coupling brings. The real moments on neptunium, and their order, may be quite different, or they may vanish.", "r²SCAN puts the filled 5f levels of neptunium too high and the empty ones too low, so the real gap may be much wider than r²SCAN's.", "r²SCAN+rVV10 can choose the wrong magnetic order, or give one to a crystal that really has none."], "caution": "Some of these results are doubtful; see the notes after them.", "structure": {"cell": {"a": 4.088, "b": 17.427, "c": 12.789}, "sites": [["Ba", "4a", 0, 0.1164, 0], ["Ba", "4a", 0, 0.1202, 0.364], ["Cu", "4a", 0, 0.4365, 0.2702], ["Np", "4a", 0, 0.1936, 0.6751], ["S", "4a", 0, 0.0469, 0.6832], ["S", "4a", 0, 0.3022, 0.0365], ["S", "4a", 0, 0.3065, 0.3164], ["S", "4a", 0, 0.341, 0.681], ["S", "4a", 0, 0.5001, 0.4235]], "relaxed_in": "r²SCAN+rVV10", "starting_structure": "a calculated one from the Alexandria database"}, "values": {"electron_mass_mₑ": 6.3, "electron_masses_by_direction_mₑ": {"along a": 2.4, "along c": 19, "along b": "over 50"}, "electron_density_of_states_mass_mₑ": 8.1, "effective_density_of_conduction_states_at_300_K_per_cm3": 5.7e+20, "distance_to_the_next_conduction_band_of_its_spin_eV": 0.0, "hole_mass_mₑ": 3.0, "hole_masses_by_direction_mₑ": {"along a": 1.5, "along c": 3.3, "along b": "over 50"}, "hole_density_of_states_mass_mₑ": 5.5, "effective_density_of_valence_states_at_300_K_per_cm3": 3.2e+20, "distance_to_the_next_valence_band_of_its_spin_eV": 0.0}, "ground_state": {"method": "r²SCAN+rVV10", "program": "dft", "energy_above_hull_meV_per_atom": 56, "magnetic_order": "antiferromagnetic"}, "notes_on_the_results": {"notes": ["Electrons: 2.37 mₑ along a, 19.3 along c and 500 along b, with a harmonic mean of 6.30. Their density-of-states mass, with all bands and valleys, is 8.06 mₑ. Two bands of one spin meet at the edge, to within 5 meV.", "Holes: 1.46 mₑ along a, 3.30 along c and 220 along b, with a harmonic mean of 3.02. Their density-of-states mass, with all bands and valleys, is 5.50 mₑ. At the edge's own wavevector, the next band of its spin lies 0.03 eV lower. Among the states within 0.1 eV of the edge, that vertical distance falls to zero.", "The magnetic cell is twice as large as the crystal's primitive cell. That folds the bands, so the next band can be the same one, brought from another wavevector.", "The remaining notes are on the crystal's structure and ground state.", "The ground state's band edges weren't searched for again with spin–orbit coupling, so its gap with that may be too wide."], "on_the_method": {"known_error": "We have no test on magnets or on bands as narrow as its electrons' and holes', whose masses depend strongly on the functional, and whose real carriers often hop as small polarons."}}, "run_times": {"this_property": ["r²SCAN+rVV10 single point with band energies, 8 runs (36 atoms, 60 k-points, spin-polarised): from 4.7 min (bands at 2 k-points) to 33 min (bands at 160 k-points) on 16 vCPUs, summing to 2.4 h.", "BoltzTraP2, band interpolation and Boltzmann transport (36 atoms, 36 bands, 209 irreducible k-points): 6 s on 4 vCPUs (AMD EPYC).", "Together these used 39 vCPU-hours."]}}